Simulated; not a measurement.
{"fragment": "Cl", "formula": "Cl", "covered_by": "I*, 6 in the cell, or 6.0 a nm²", "face": "Rh(111)", "about": "Part of a network of reactions for the thermal atomic layer deposition of Rh on itself. The slab was cut from the crystal at rev-vdW-DF2's lattice (a = 3.811 Å), and is 6.6 Å thick, with its lowest 50% of atoms held. In rev-vdW-DF2's tests of this slab with Cl, CO and an adatom, a finer k-mesh than the energies' moved an energy of adsorption by up to 0.01 eV (0.6%), a wider cell (where the site was the same) by 0.04 eV (2.1%), and more held layers by 0.06 eV (3.0%), where the percentages are of those energies' mean size. The clean slab has no moment in rev-vdW-DF2, but r²SCAN+rVV10 has a magnetic state that is 3 meV an atom lower, which isn't used.", "method": "Plane-wave PAW DFT in our DFT code. rev-vdW-DF2 made the structures and vibrations, from starts that learned potentials proposed, and r²SCAN+rVV10, optB88-vdW and RPBE are single points on those structures. optB88-vdW is close kin to rev-vdW-DF2, so their agreement shows little. RPBE has no dispersion, so it binds large fragments too weakly, to the slab and to each other. A star marks what is adsorbed. Energies are electronic, with no zero-point energy unless they say so. PET-MAD ran with D3 dispersion. The slab is Rh64, with its lowest 32 atoms held, in a cell of 1.01 nm² by 22.5 Å, with a dipole correction. Its k-mesh is 2×2 shifted for structures and 3×3 shifted for energies, which are extrapolated from a Gaussian smearing of 0.2 eV. Each energy had a search for lower electronic states. rev-vdW-DF2's also tested for a magnet, and the other methods have spin only where it found one. In a bond or a structure the slab's atoms are marked (s) and the layer's (l), and z is from the slab's highest atom under the layer alone. Atoms count as bonded within 1.22 times the sum of their covalent radii plus 0.1 Å, and hollows of different stacking aren't told apart. Wavenumbers are with the slab held still, so by the reduced mass the stretch of a bond to one of its atoms is too low, by up to about half where that atom is much the lighter. The layer is held still too, so the stretch of a heavy atom's bond to one of its light atoms can be several times too low. The layer's copies are spectators, and whatever the equation names is added to them. Every structure has that same count, which stay whole on the slab but are arranged anew, and its energy is taken against the layer alone, as its own search arranged it, which needn't be the lowest way. What is added can squeeze the spectators into the rest of a small cell, which can cost more than on a wide face at this coverage. Only a metal atom that is added, bare or in a complex, may bond to spectators, and not if one of its ligands is their like. Any other bond to one counts as another species, and so as another step. Whether such a layer would form, or last at a process's temperature, isn't tested here.", "the_layer_alone_in_rev-vdW-DF2": {"copies_by_their_bonds": {"I to 3 Rh": 4, "I to 1 Rh": 1, "I to 2 Rh": 1}}, "known_errors": ["Against 9 binding energies of H, O and small molecules on Ru, Rh and Ir, derived from measurements, the mean absolute error was 0.33 eV (29% of the mean size) in rev-vdW-DF2, 0.49 (43%) in r²SCAN+rVV10, 0.33 (29%) in optB88-vdW and 0.29 (25%) in RPBE. In rev-vdW-DF2, all of them were too strong. RPBE's error is mostly that of NH₃ and two alkanes, which it binds too weakly or not at all. In rev-vdW-DF2, 7 differences between them of over 0.2 eV (0.61 on average) were 25% off, and 100% had the right sign. So rev-vdW-DF2 missed our pass mark (0.2 eV and 25%, with differences under 50% off and 85% right in sign). Trends between faces are barely tested. No measured case had a halogen, a precursor or a large ligand, or was on Mo or a compound.", "That check is of clean faces. Among spectators only two values were checked, water's binding among O on Ru and CO's barrier to burning among O on Rh (with 0.44 of a layer, against the measured 0.5), and the mean absolute error was 0.18 eV (20% of the mean size) in rev-vdW-DF2, 0.33 (37%) in r²SCAN+rVV10, 0.18 (21%) in optB88-vdW and 0.27 (30%) in RPBE. These are too few for a pass.", "A lower arrangement may exist. A fragment that is no step's reactant has seldom had such a start.", "Of 161 random states and tops on covered faces, a search twice as long from another seed found one lower by over 0.1 eV for 29 (18%), by 1.12 eV at most, and only a higher one for 25. It found one for 1 of the 2 that had none.", "In 14 random cases with no spin in the narrower cells, VASP's r²SCAN+rVV10 gave the saddles' heights over their two ends within 0.008 eV of this program's on average (1.0% of their mean size), and 0.04 eV at worst."], "search": "The learned potential PET-MAD relaxed 56 starts, and then 32 changes to the lowest. Another learned potential relaxed the lowest again. DFT relaxed 5 of the proposed structures.", "reaction": "Cl(g) → Cl*", "its_energy_eV": {"covered": {"rev-vdW-DF2": -3.02, "r²SCAN+rVV10": -3.11, "optB88-vdW": -3.0, "RPBE": -2.28, "range": "0.83 eV, 29% of their mean size (0.11 eV without RPBE)", "signs": "agree"}, "clean": {"rev-vdW-DF2": -3.6, "r²SCAN+rVV10": -3.81, "optB88-vdW": -3.52, "RPBE": -2.95}}, "rise_from_the_clean_face_eV": {"rev-vdW-DF2": 0.59, "r²SCAN+rVV10": 0.7, "optB88-vdW": 0.52, "RPBE": 0.68, "range": "0.18 eV, 29% of their mean size (0.18 eV without RPBE)", "signs": "agree"}, "in_rev-vdW-DF2": {"bonded": "Cl to 1 Rh", "bonded_on_the_clean_face": "Cl to 3 Rh", "bonds_to_the_slab_Å": {"Cl1–Rh(s)": [2.32]}, "bader_charge_e": -0.48, "work_function_eV": {"the_layer_alone": 4.68, "with_it": 4.87}, "wavenumbers_cm-1": "92 108 252", "to_the_nearest_spectators_Å": ["Cl1–I(l) 3.50", "Cl1–I(l) 3.79", "Cl1–I(l) 3.88"], "structure_Å": "Cl1 0.00 0.00 2.29; Rh(s) -0.26 0.01 -0.02; I(l) -3.09 1.63 2.06; I(l) -2.96 -2.36 2.18; I(l) 3.80 -0.76 2.07"}, "run_times": ["a search for a fragment's layers with the learned potential PET-MAD (74 atoms): 710 s on 16 vCPUs (AMD EPYC).", "anneals by molecular dynamics, and relaxations with a learned potential, and not DFT (70 atoms): 115 s on one shared H100.", "relaxations with a learned potential, and not DFT, 2 runs (70 to 71 atoms): 1 to 2 s each on one shared H100.", "rev-vdW-DF2 relaxation of a slab in our DFT code, 9 runs (70 to 71 atoms): 47 to 136 s each on 16 vCPUs (AMD EPYC, Intel Xeon).", "rev-vdW-DF2 single point on a slab in our DFT code, with a search for lower electronic states, 3 runs (70 to 71 atoms): 24 to 288 s each on 16 vCPUs (AMD EPYC).", "a search for a fragment's poses with the learned potential PET-MAD (65 atoms): 40 s on 16 vCPUs (AMD EPYC).", "a search for a fragment's poses among spectators with the learned potential PET-MAD (71 atoms): 151 s on 16 vCPUs (AMD EPYC).", "r²SCAN+rVV10 single point on a slab in our DFT code, with a search for lower electronic states, 2 runs (70 to 71 atoms): 101 to 353 s each on 16 vCPUs (AMD EPYC, Intel Xeon).", "optB88-vdW single point on a slab in our DFT code, with a search for lower electronic states, 2 runs (70 to 71 atoms): 30 to 39 s each on 16 vCPUs (AMD EPYC).", "RPBE single point on a slab in our DFT code, with a search for lower electronic states, 2 runs (70 to 71 atoms): 32 to 40 s each on 16 vCPUs (AMD EPYC).", "rev-vdW-DF2 force constants of an adsorbate by finite differences in our DFT code (71 atoms): 85 s on 16 vCPUs (AMD EPYC)."]}